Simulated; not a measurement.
{"material": "amorphous Si₀.₆Sr₀.₄O₁.₆ on 4H-SiC", "family": "amorphous insulators on GaN and silicon carbide", "design": {"channel": "4H-SiC", "host": "Si", "guest": "Sr", "share": 0.4, "nitrogen": 0}, "what": "one periodic stack of amorphous Si₀.₆Sr₀.₄O₁.₆ and 4H-SiC(0001), with two interfaces", "formula": "Sr16C120H24O76Si144", "method": "Quenched from the melt with the learned potential PET-MAD, and partly relaxed in r²SCAN with the channel's inner planes held. The barriers use this stack's line-up, HSE06 edges for the channel, and dielectric-dependent PBE0 edges for the vibrating glass. The channel is two mirrored halves, whose backs are capped with hydrogen and face each other across a gap.", "check_against_measurements": {"summary": "Barriers for holes were compared with 18 photoemission values from three groups, mostly of simple oxides on GaN. A change of insulator within one group's values was 0.63 eV off, against 1.03 eV for predicting no change, but among the metal oxides alone it was hardly better than predicting no change. Barriers for electrons failed the same check (1.6 eV off, no better than no change), and oxynitrides, the interface's own dipole and the other properties are unchecked.", "properties": {"barrier for holes": {"bar": "missed, with an error in a change of 0.63 eV, where 0.5 was allowed and predicting no change gives 1.03", "least_change_taken_as_resolved": "0.65 eV"}}, "failed": {"barrier for electrons": "an error in a change of 1.63 eV, against a bar of 0.50 and 1.60 for predicting no change"}}, "known_limit": "Against 12 measured cases on GaN and SiC, ten of this method's conduction edges were within about 0.8 eV, as often high as low. MgO's was about 3 eV too low, and that of an oxide of Al and Ti 1.5 eV too high. So a change in the barrier for electrons between insulators was no better than predicting none.", "caveats": ["By our own rule, a cell is partly crystallised if its cations' strongest Bragg peak is over half a perfect crystal's. Glassy ones have 0.15 to 0.4 of it, and some lie between.", "The hybrid's gaps of these glasses can miss those of real films by about 2 eV either way. Silica's is 9.9 eV against a measured 8.9 (Afanas'ev and Stesmans, 2000), and MgO's barriers on GaN are 2.3 eV for holes and 0.1 for electrons, against a measured 1.2 and 2.8 (Supardan and colleagues, 2019)."], "against_photoemission": "This very pair wasn't compared. In the check's SiO₂ on 4H-SiC, the insulator's conduction edge over the channel's valence edge is 0.13 eV above one group's measured value, and the barrier for holes is 0.88 eV above one group's measured value. This design may miss by another amount.", "quench_ps": 13.8, "partly_crystallised": false, "strongest_bragg_peak_of_the_cations": 0.236, "barriers_ev": {"electrons": 2.423, "holes": 2.156}, "r2scan_gap_at_one_k_point_ev": 3.017, "largest_force_left_ev_angstrom": 0.218, "structure_from_learned_potential": {"lattice_angstrom": [[9.228, 5.328, 0.0], [-9.228, 5.328, 0.0], [0.0, 0.0, 48.72]], "sites_fractional": [["Si", 0.0009, 0.4995, 0.5622], ["Si", 0.1673, 0.8363, 0.5615], ["Si", 0.0011, 0.002, 0.5619], ["Si", 0.1672, 0.3348, 0.5619], ["Si", 0.3311, 0.6661, 0.5647], ["Si", 0.3321, 0.1666, 0.5623], ["Si", 0.5058, 0.5037, 0.5631], ["Si", 0.6647, 0.8389, 0.5641], ["Si", 0.5009, 0.9987, 0.5636], ["Si", 0.6689, 0.3365, 0.5625], ["Si", 0.836, 0.6701, 0.5611], ["Si", 0.8373, 0.1706, 0.5611], ["C", 0.1659, 0.668, 0.5502], ["C", 0.3364, 0.0021, 0.5497], ["C", 0.1673, 0.1687, 0.5491], ["C", 0.3367, 0.501, 0.5509], ["C", 0.4981, 0.833, 0.55], ["C", 0.5005, 0.3342, 0.5503], ["C", 0.6681, 0.672, 0.5501], ["C", 0.8336, 0.0011, 0.5501], ["C", 0.6671, 0.1681, 0.5505], ["C", 0.835, 0.5012, 0.5493], ["C", 0.0007, 0.8356, 0.5488], ["C", 0.0029, 0.3362, 0.5481], ["Si", 0.1666, 0.6669, 0.5111], ["Si", 0.3343, 0.0002, 0.5108], ["Si", 0.1667, 0.1672, 0.5106], ["Si", 0.3343, 0.5004, 0.5113], ["Si", 0.4994, 0.833, 0.5113], ["Si", 0.4998, 0.3334, 0.511], ["Si", 0.6664, 0.668, 0.511], ["Si", 0.8331, 0.9997, 0.5109], ["Si", 0.6663, 0.1668, 0.511], ["Si", 0.8338, 0.5, 0.5106], ["Si", 1.0, 0.8335, 0.5104], ["Si", 0.0006, 0.3339, 0.5101], ["C", 0.1667, 0.5, 0.498], ["C", 0.3333, 0.8333, 0.498], ["C", 0.1667, 1.0, 0.498], ["C", 0.3333, 0.3333, 0.498], ["C", 0.5, 0.6667, 0.498], ["C", 0.5, 0.1667, 0.498], ["C", 0.6667, 0.5, 0.498], ["C", 0.8333, 0.8333, 0.498], ["C", 0.6667, 1.0, 0.498], ["C", 0.8333, 0.3333, 0.498], ["C", 0.0, 0.6667, 0.498], ["C", 0.0, 0.1667, 0.498], ["Si", 0.1667, 0.5, 0.4591], ["Si", 0.3333, 0.8333, 0.4591], ["Si", 0.1667, 1.0, 0.4591], ["Si", 0.3333, 0.3333, 0.4591], ["Si", 0.5, 0.6667, 0.4591], ["Si", 0.5, 0.1667, 0.4591], ["Si", 0.6667, 0.5, 0.4591], ["Si", 0.8333, 0.8333, 0.4591], ["Si", 0.6667, 1.0, 0.4591], ["Si", 0.8333, 0.3333, 0.4591], ["Si", 0.0, 0.6667, 0.4591], ["Si", 0.0, 0.1667, 0.4591], ["C", 0.1667, 0.6667, 0.4462], ["C", 0.3333, 0.0, 0.4462], ["C", 0.1667, 0.1667, 0.4462], ["C", 0.3333, 0.5, 0.4462], ["C", 0.5, 0.8333, 0.4462], ["C", 0.5, 0.3333, 0.4462], ["C", 0.6667, 0.6667, 0.4462], ["C", 0.8333, 0.0, 0.4462], ["C", 0.6667, 0.1667, 0.4462], ["C", 0.8333, 0.5, 0.4462], ["C", 0.0, 0.8333, 0.4462], ["C", 0.0, 0.3333, 0.4462], ["Si", 0.1667, 0.6667, 0.4074], ["Si", 0.3333, 0.0, 0.4074], ["Si", 0.1667, 0.1667, 0.4074], ["Si", 0.3333, 0.5, 0.4074], ["Si", 0.5, 0.8333, 0.4074], ["Si", 0.5, 0.3333, 0.4074], ["Si", 0.6667, 0.6667, 0.4074], ["Si", 0.8333, 0.0, 0.4074], ["Si", 0.6667, 0.1667, 0.4074], ["Si", 0.8333, 0.5, 0.4074], ["Si", 0.0, 0.8333, 0.4074], ["Si", 0.0, 0.3333, 0.4074], ["C", 1.0, 0.5, 0.3946], ["C", 0.1667, 0.8333, 0.3946], ["C", 0.0, 0.0, 0.3946], ["C", 0.1667, 0.3333, 0.3946], ["C", 0.3333, 0.6667, 0.3946], ["C", 0.3333, 0.1667, 0.3946], ["C", 0.5, 0.5, 0.3946], ["C", 0.6667, 0.8333, 0.3946], ["C", 0.5, 1.0, 0.3946], ["C", 0.6667, 0.3333, 0.3946], ["C", 0.8333, 0.6667, 0.3946], ["C", 0.8333, 0.1667, 0.3946], ["Si", 1.0, 0.5, 0.3558], ["Si", 0.1667, 0.8333, 0.3558], ["Si", 0.0, 0.0, 0.3558], ["Si", 0.1667, 0.3333, 0.3558], ["Si", 0.3333, 0.6667, 0.3558], ["Si", 0.3333, 0.1667, 0.3558], ["Si", 0.5, 0.5, 0.3558], ["Si", 0.6667, 0.8333, 0.3558], ["Si", 0.5, 1.0, 0.3558], ["Si", 0.6667, 0.3333, 0.3558], ["Si", 0.8333, 0.6667, 0.3558], ["Si", 0.8333, 0.1667, 0.3558], ["C", 0.1667, 0.6667, 0.3428], ["C", 0.3333, 0.0, 0.3428], ["C", 0.1667, 0.1667, 0.3428], ["C", 0.3333, 0.5, 0.3428], ["C", 0.5, 0.8333, 0.3428], ["C", 0.5, 0.3333, 0.3428], ["C", 0.6667, 0.6667, 0.3428], ["C", 0.8333, 0.0, 0.3428], ["C", 0.6667, 0.1667, 0.3428], ["C", 0.8333, 0.5, 0.3428], ["C", 0.0, 0.8333, 0.3428], ["C", 0.0, 0.3333, 0.3428], ["H", 0.1667, 0.6667, 0.3209], ["H", 0.3333, 0.0, 0.3209], ["H", 0.1667, 0.1667, 0.3209], ["H", 0.3333, 0.5, 0.3209], ["H", 0.5, 0.8333, 0.3209], ["H", 0.5, 0.3333, 0.3209], ["H", 0.6667, 0.6667, 0.3209], ["H", 0.8333, 0.0, 0.3209], ["H", 0.6667, 0.1667, 0.3209], ["H", 0.8333, 0.5, 0.3209], ["H", 0.0, 0.8333, 0.3209], ["H", 0.0, 0.3333, 0.3209], ["Si", 0.0004, 0.5062, 0.9994], ["Si", 0.1669, 0.8357, 0.0008], ["Si", 0.0031, 0.0108, 0.0022], ["Si", 0.1726, 0.3396, 0.0001], ["Si", 0.3339, 0.664, 0.9995], ["Si", 0.3384, 0.1677, 0.0007], ["Si", 0.5013, 0.4999, 0.9994], ["Si", 0.6683, 0.8359, 0.0012], ["Si", 0.4945, 0.9974, 0.0005], ["Si", 0.6708, 0.3385, 1.0], ["Si", 0.8322, 0.6718, 1.0], ["Si", 0.8294, 0.1711, 0.9997], ["C", 0.1699, 0.6703, 0.0126], ["C", 0.3319, 0.0001, 0.0141], ["C", 0.1735, 0.1732, 0.0131], ["C", 0.336, 0.5024, 0.0136], ["C", 0.4998, 0.8334, 0.0121], ["C", 0.5029, 0.3341, 0.0128], ["C", 0.6672, 0.6693, 0.0132], ["C", 0.8326, 0.0053, 0.0133], ["C", 0.6628, 0.1673, 0.0127], ["C", 0.8335, 0.5056, 0.0129], ["C", 0.0001, 0.8377, 0.0123], ["C", 0.0007, 0.3357, 0.0118], ["Si", 0.1675, 0.6671, 0.0515], ["Si", 0.3332, 0.0001, 0.0523], ["Si", 0.1685, 0.1684, 0.052], ["Si", 0.3337, 0.5005, 0.0518], ["Si", 0.4995, 0.8329, 0.0516], ["Si", 0.5006, 0.3334, 0.0516], ["Si", 0.6666, 0.6666, 0.0518], ["Si", 0.833, 0.0012, 0.052], ["Si", 0.6657, 0.1669, 0.0517], ["Si", 0.833, 0.5011, 0.0516], ["Si", 0.9998, 0.8336, 0.0517], ["Si", 0.0002, 0.3338, 0.0512], ["C", 0.1667, 0.5, 0.0645], ["C", 0.3333, 0.8333, 0.0645], ["C", 0.1667, 1.0, 0.0645], ["C", 0.3333, 0.3333, 0.0645], ["C", 0.5, 0.6667, 0.0645], ["C", 0.5, 0.1667, 0.0645], ["C", 0.6667, 0.5, 0.0645], ["C", 0.8333, 0.8333, 0.0645], ["C", 0.6667, 1.0, 0.0645], ["C", 0.8333, 0.3333, 0.0645], ["C", 0.0, 0.6667, 0.0645], ["C", 0.0, 0.1667, 0.0645], ["Si", 0.1667, 0.5, 0.1034], ["Si", 0.3333, 0.8333, 0.1034], ["Si", 0.1667, 1.0, 0.1034], ["Si", 0.3333, 0.3333, 0.1034], ["Si", 0.5, 0.6667, 0.1034], ["Si", 0.5, 0.1667, 0.1034], ["Si", 0.6667, 0.5, 0.1034], ["Si", 0.8333, 0.8333, 0.1034], ["Si", 0.6667, 1.0, 0.1034], ["Si", 0.8333, 0.3333, 0.1034], ["Si", 0.0, 0.6667, 0.1034], ["Si", 0.0, 0.1667, 0.1034], ["C", 0.1667, 0.6667, 0.1163], ["C", 0.3333, 0.0, 0.1163], ["C", 0.1667, 0.1667, 0.1163], ["C", 0.3333, 0.5, 0.1163], ["C", 0.5, 0.8333, 0.1163], ["C", 0.5, 0.3333, 0.1163], ["C", 0.6667, 0.6667, 0.1163], ["C", 0.8333, 0.0, 0.1163], ["C", 0.6667, 0.1667, 0.1163], ["C", 0.8333, 0.5, 0.1163], ["C", 0.0, 0.8333, 0.1163], ["C", 0.0, 0.3333, 0.1163], ["Si", 0.1667, 0.6667, 0.1551], ["Si", 0.3333, 0.0, 0.1551], ["Si", 0.1667, 0.1667, 0.1551], ["Si", 0.3333, 0.5, 0.1551], ["Si", 0.5, 0.8333, 0.1551], ["Si", 0.5, 0.3333, 0.1551], ["Si", 0.6667, 0.6667, 0.1551], ["Si", 0.8333, 0.0, 0.1551], ["Si", 0.6667, 0.1667, 0.1551], ["Si", 0.8333, 0.5, 0.1551], ["Si", 0.0, 0.8333, 0.1551], ["Si", 0.0, 0.3333, 0.1551], ["C", 1.0, 0.5, 0.1679], ["C", 0.1667, 0.8333, 0.1679], ["C", 0.0, 0.0, 0.1679], ["C", 0.1667, 0.3333, 0.1679], ["C", 0.3333, 0.6667, 0.1679], ["C", 0.3333, 0.1667, 0.1679], ["C", 0.5, 0.5, 0.1679], ["C", 0.6667, 0.8333, 0.1679], ["C", 0.5, 1.0, 0.1679], ["C", 0.6667, 0.3333, 0.1679], ["C", 0.8333, 0.6667, 0.1679], ["C", 0.8333, 0.1667, 0.1679], ["Si", 1.0, 0.5, 0.2067], ["Si", 0.1667, 0.8333, 0.2067], ["Si", 0.0, 0.0, 0.2067], ["Si", 0.1667, 0.3333, 0.2067], ["Si", 0.3333, 0.6667, 0.2067], ["Si", 0.3333, 0.1667, 0.2067], ["Si", 0.5, 0.5, 0.2067], ["Si", 0.6667, 0.8333, 0.2067], ["Si", 0.5, 1.0, 0.2067], ["Si", 0.6667, 0.3333, 0.2067], ["Si", 0.8333, 0.6667, 0.2067], ["Si", 0.8333, 0.1667, 0.2067], ["C", 0.1667, 0.6667, 0.2197], ["C", 0.3333, 0.0, 0.2197], ["C", 0.1667, 0.1667, 0.2197], ["C", 0.3333, 0.5, 0.2197], ["C", 0.5, 0.8333, 0.2197], ["C", 0.5, 0.3333, 0.2197], ["C", 0.6667, 0.6667, 0.2197], ["C", 0.8333, 0.0, 0.2197], ["C", 0.6667, 0.1667, 0.2197], ["C", 0.8333, 0.5, 0.2197], ["C", 0.0, 0.8333, 0.2197], ["C", 0.0, 0.3333, 0.2197], ["H", 0.1667, 0.6667, 0.2416], ["H", 0.3333, 0.0, 0.2416], ["H", 0.1667, 0.1667, 0.2416], ["H", 0.3333, 0.5, 0.2416], ["H", 0.5, 0.8333, 0.2416], ["H", 0.5, 0.3333, 0.2416], ["H", 0.6667, 0.6667, 0.2416], ["H", 0.8333, 0.0, 0.2416], ["H", 0.6667, 0.1667, 0.2416], ["H", 0.8333, 0.5, 0.2416], ["H", 0.0, 0.8333, 0.2416], ["H", 0.0, 0.3333, 0.2416], ["Si", 0.9988, 0.3278, 0.6076], ["Sr", 0.8927, 0.6438, 0.68], ["Sr", 0.2193, 0.7355, 0.7779], ["O", 0.5561, 0.6352, 0.7315], ["Si", 0.5058, 0.6309, 0.9051], ["O", 0.4732, 0.8087, 0.6394], ["Sr", 0.558, 0.667, 0.7765], ["Si", 0.831, 0.6203, 0.8192], ["Si", 0.5888, 0.9307, 0.619], ["O", 0.0208, 0.4394, 0.7884], ["O", 0.0072, 0.0432, 0.9697], ["O", 0.157, 0.3205, 0.8163], ["O", 0.1468, 0.3331, 0.596], ["O", 0.4812, 0.225, 0.6761], ["O", 0.3002, 0.9825, 0.9205], ["O", 0.1411, 0.4877, 0.9265], ["Sr", 0.6864, 0.2715, 0.6483], ["O", 0.8213, 0.7584, 0.8052], ["O", 0.0567, 0.3431, 0.8805], ["O", 0.461, 0.9772, 0.9668], ["O", 0.8735, 0.3561, 0.9219], ["O", 0.6601, 0.8585, 0.5975], ["O", 0.3081, 0.1472, 0.5958], ["O", 0.1627, 0.9832, 0.6402], ["Sr", 0.5219, 0.3541, 0.9276], ["O", 0.6177, 0.2908, 0.7244], ["Si", 0.001, 0.8713, 0.8136], ["O", 0.5152, 0.3295, 0.7734], ["Sr", 0.9277, 0.19, 0.8396], ["O", 0.4904, 0.0798, 0.7585], ["O", 0.4824, 0.7592, 0.8974], ["O", 0.484, 0.6221, 0.6814], ["O", 0.193, 0.3551, 0.9662], ["Sr", 0.2312, 0.7673, 0.6376], ["Si", 0.5169, 0.3243, 0.7031], ["O", 0.1785, 0.8564, 0.9665], ["Si", 0.269, 0.4984, 0.9464], ["O", 0.8297, 0.5184, 0.7957], ["Sr", 0.2114, 0.086, 0.685], ["O", 0.5033, 0.4922, 0.9671], ["O", 0.3187, 0.657, 0.5971], ["Si", 0.9397, 0.9258, 0.8697], ["O", 0.3408, 0.2005, 0.8851], ["Si", 0.1626, 0.0031, 0.6086], ["O", 0.8739, 0.0246, 0.8783], ["O", 0.6802, 0.839, 0.9672], ["O", 0.1156, 0.2918, 0.76], ["Si", 0.8469, 0.3741, 0.7947], ["O", 0.7127, 0.5325, 0.843], ["O", 0.3491, 0.1466, 0.9666], ["Si", 0.2282, 0.062, 0.9015], ["Si", 0.3283, 0.9934, 0.9535], ["Si", 0.5913, 0.2575, 0.7573], ["O", 0.8764, 0.9054, 0.9289], ["Si", 0.7477, 0.2586, 0.9453], ["O", 0.6819, 0.0316, 0.7286], ["Si", 0.04, 0.3987, 0.6698], ["O", 0.5396, 0.549, 0.8793], ["O", 0.9979, 0.4741, 0.5961], ["O", 0.7921, 0.2764, 0.8209], ["O", 0.7109, 0.5174, 0.6408], ["O", 0.8306, 0.6944, 0.9651], ["Si", 0.1535, 0.3946, 0.7868], ["O", 0.9989, 0.7303, 0.8298], ["Si", 0.6142, 0.6365, 0.701], ["Si", 0.0065, 0.0687, 0.9376], ["O", 0.5098, 0.9952, 0.5974], ["Sr", 0.6198, 0.9023, 0.6828], ["O", 0.6448, 0.6721, 0.9248], ["Sr", 0.291, 0.5099, 0.7177], ["O", 0.9009, 0.4103, 0.6805], ["O", 0.6125, 0.1599, 0.9265], ["O", 0.2038, 0.9534, 0.7286], ["Sr", 0.9867, 0.6325, 0.9282], ["O", 0.9948, 0.5205, 0.9674], ["O", 0.1633, 0.6758, 0.731], ["O", 0.0748, 0.3073, 0.6921], ["O", 0.9653, 0.1847, 0.9265], ["O", 0.2993, 0.549, 0.783], ["O", 0.7577, 0.2964, 0.7667], ["O", 0.8044, 0.1751, 0.9662], ["O", 0.9835, 0.3095, 0.6399], ["Sr", 0.2595, 0.153, 0.7601], ["O", 0.6897, 0.3446, 0.9658], ["Sr", 0.2872, 0.3654, 0.8592], ["O", 0.3312, 0.6436, 0.9655], ["Si", 0.6898, 0.5158, 0.6091], ["O", 0.1647, 0.8585, 0.5949], ["O", 0.7664, 0.7759, 0.6925], ["Si", 0.5232, 0.9606, 0.7424], ["O", 0.9946, 0.9768, 0.8377], ["O", 0.5374, 0.5092, 0.5973], ["O", 0.1215, 0.944, 0.7917], ["O", 0.3726, 0.4929, 0.9215], ["O", 0.6928, 0.0537, 0.64], ["Si", 0.7554, 0.7716, 0.9478], ["Si", 0.713, 0.5851, 0.8746], ["O", 0.6747, 0.3623, 0.5963], ["Sr", 0.3896, 0.5513, 0.6361], ["O", 0.0846, 0.9392, 0.8854], ["Si", 0.2289, 0.8291, 0.7145], ["O", 0.1848, 0.5472, 0.6619], ["O", 0.1665, 0.8116, 0.6835], ["O", 0.8566, 0.1893, 0.5943], ["O", 0.4784, 0.8369, 0.7653], ["O", 0.1634, 0.1185, 0.9258], ["O", 0.7552, 0.5168, 0.8991], ["O", 0.6369, 0.4955, 0.6967], ["O", 0.8158, 0.759, 0.8729], ["Si", 0.0134, 0.3412, 0.9116], ["O", 0.0205, 0.0024, 0.5953], ["Sr", 0.895, 0.2652, 0.7282], ["Sr", 0.6761, 0.9865, 0.9088], ["O", 0.4113, 0.8938, 0.715], ["O", 0.3666, 0.3014, 0.7159], ["O", 0.827, 0.6561, 0.5947]]}, "structure_after_r2scan": {"lattice_angstrom": [[9.228, 5.328, 0.0], [-9.228, 5.328, 0.0], [0.0, 0.0, 48.72]], "sites_fractional": [["Si", 0.9993, 0.4969, 0.5622], ["Si", 0.1658, 0.8335, 0.5614], ["Si", 0.0004, 0.9992, 0.5623], ["Si", 0.1649, 0.3319, 0.5621], ["Si", 0.3297, 0.663, 0.5644], ["Si", 0.3308, 0.1638, 0.5623], ["Si", 0.5026, 0.5003, 0.5625], ["Si", 0.6631, 0.8347, 0.5636], ["Si", 0.4994, 0.9951, 0.5636], ["Si", 0.6666, 0.3333, 0.562], ["Si", 0.8331, 0.6661, 0.5613], ["Si", 0.8348, 0.1676, 0.5609], ["C", 0.1644, 0.6656, 0.5502], ["C", 0.3352, 0.9994, 0.5497], ["C", 0.166, 0.1665, 0.5494], ["C", 0.3342, 0.4979, 0.5507], ["C", 0.497, 0.8302, 0.5498], ["C", 0.4985, 0.3313, 0.55], ["C", 0.6665, 0.6689, 0.5499], ["C", 0.8329, 0.9986, 0.5503], ["C", 0.665, 0.1652, 0.5504], ["C", 0.8337, 0.4987, 0.5492], ["C", 0.9985, 0.8324, 0.5491], ["C", 0.0011, 0.3336, 0.5481], ["Si", 0.1662, 0.6665, 0.5112], ["Si", 0.3343, 0.9998, 0.5109], ["Si", 0.1665, 0.1669, 0.5108], ["Si", 0.3338, 0.4997, 0.5113], ["Si", 0.4991, 0.8324, 0.5113], ["Si", 0.4992, 0.3326, 0.5109], ["Si", 0.6662, 0.6676, 0.511], ["Si", 0.8332, 0.9993, 0.5111], ["Si", 0.6659, 0.1663, 0.5111], ["Si", 0.8338, 0.4997, 0.5107], ["Si", 0.9994, 0.8329, 0.5106], ["Si", 0.0004, 0.3336, 0.5102], ["C", 0.1667, 0.5, 0.498], ["C", 0.3333, 0.8333, 0.498], ["C", 0.1667, 1.0, 0.498], ["C", 0.3333, 0.3333, 0.498], ["C", 0.5, 0.6667, 0.498], ["C", 0.5, 0.1667, 0.498], ["C", 0.6667, 0.5, 0.498], ["C", 0.8333, 0.8333, 0.498], ["C", 0.6667, 1.0, 0.498], ["C", 0.8333, 0.3333, 0.498], ["C", 0.0, 0.6667, 0.498], ["C", 0.0, 0.1667, 0.498], ["Si", 0.1667, 0.5, 0.4591], ["Si", 0.3333, 0.8333, 0.4591], ["Si", 0.1667, 1.0, 0.4591], ["Si", 0.3333, 0.3333, 0.4591], ["Si", 0.5, 0.6667, 0.4591], ["Si", 0.5, 0.1667, 0.4591], ["Si", 0.6667, 0.5, 0.4591], ["Si", 0.8333, 0.8333, 0.4591], ["Si", 0.6667, 1.0, 0.4591], ["Si", 0.8333, 0.3333, 0.4591], ["Si", 0.0, 0.6667, 0.4591], ["Si", 0.0, 0.1667, 0.4591], ["C", 0.1667, 0.6667, 0.4462], ["C", 0.3333, 0.0, 0.4462], ["C", 0.1667, 0.1667, 0.4462], ["C", 0.3333, 0.5, 0.4462], ["C", 0.5, 0.8333, 0.4462], ["C", 0.5, 0.3333, 0.4462], ["C", 0.6667, 0.6667, 0.4462], ["C", 0.8333, 0.0, 0.4462], ["C", 0.6667, 0.1667, 0.4462], ["C", 0.8333, 0.5, 0.4462], ["C", 0.0, 0.8333, 0.4462], ["C", 0.0, 0.3333, 0.4462], ["Si", 0.1667, 0.6667, 0.4074], ["Si", 0.3333, 0.0, 0.4074], ["Si", 0.1667, 0.1667, 0.4074], ["Si", 0.3333, 0.5, 0.4074], ["Si", 0.5, 0.8333, 0.4074], ["Si", 0.5, 0.3333, 0.4074], ["Si", 0.6667, 0.6667, 0.4074], ["Si", 0.8333, 0.0, 0.4074], ["Si", 0.6667, 0.1667, 0.4074], ["Si", 0.8333, 0.5, 0.4074], ["Si", 0.0, 0.8333, 0.4074], ["Si", 0.0, 0.3333, 0.4074], ["C", 1.0, 0.5, 0.3946], ["C", 0.1667, 0.8333, 0.3946], ["C", 0.0, 0.0, 0.3946], ["C", 0.1667, 0.3333, 0.3946], ["C", 0.3333, 0.6667, 0.3946], ["C", 0.3333, 0.1667, 0.3946], ["C", 0.5, 0.5, 0.3946], ["C", 0.6667, 0.8333, 0.3946], ["C", 0.5, 1.0, 0.3946], ["C", 0.6667, 0.3333, 0.3946], ["C", 0.8333, 0.6667, 0.3946], ["C", 0.8333, 0.1667, 0.3946], ["Si", 1.0, 0.5, 0.3558], ["Si", 0.1667, 0.8333, 0.3558], ["Si", 0.0, 0.0, 0.3558], ["Si", 0.1667, 0.3333, 0.3558], ["Si", 0.3333, 0.6667, 0.3558], ["Si", 0.3333, 0.1667, 0.3558], ["Si", 0.5, 0.5, 0.3558], ["Si", 0.6667, 0.8333, 0.3558], ["Si", 0.5, 1.0, 0.3558], ["Si", 0.6667, 0.3333, 0.3558], ["Si", 0.8333, 0.6667, 0.3558], ["Si", 0.8333, 0.1667, 0.3558], ["C", 0.1667, 0.6667, 0.3428], ["C", 0.3333, 0.0, 0.3428], ["C", 0.1667, 0.1667, 0.3428], ["C", 0.3333, 0.5, 0.3428], ["C", 0.5, 0.8333, 0.3428], ["C", 0.5, 0.3333, 0.3428], ["C", 0.6667, 0.6667, 0.3428], ["C", 0.8333, 0.0, 0.3428], ["C", 0.6667, 0.1667, 0.3428], ["C", 0.8333, 0.5, 0.3428], ["C", 0.0, 0.8333, 0.3428], ["C", 0.0, 0.3333, 0.3428], ["H", 0.1667, 0.6667, 0.3209], ["H", 0.3333, 0.0, 0.3209], ["H", 0.1667, 0.1667, 0.3209], ["H", 0.3333, 0.5, 0.3209], ["H", 0.5, 0.8333, 0.3209], ["H", 0.5, 0.3333, 0.3209], ["H", 0.6667, 0.6667, 0.3209], ["H", 0.8333, 0.0, 0.3209], ["H", 0.6667, 0.1667, 0.3209], ["H", 0.8333, 0.5, 0.3209], ["H", 0.0, 0.8333, 0.3209], ["H", 0.0, 0.3333, 0.3209], ["Si", 0.9994, 0.5027, 0.9992], ["Si", 0.1657, 0.8329, 0.0009], ["Si", 0.0026, 0.0081, 0.0017], ["Si", 0.1714, 0.3373, 0.9997], ["Si", 0.3324, 0.662, 0.9993], ["Si", 0.3373, 0.1647, 0.0006], ["Si", 0.5001, 0.498, 0.9993], ["Si", 0.6691, 0.8337, 0.0008], ["Si", 0.4946, 0.9949, 0.0006], ["Si", 0.6702, 0.3346, 0.9995], ["Si", 0.8311, 0.6687, 0.0], ["Si", 0.8292, 0.1677, 0.9996], ["C", 0.1685, 0.6676, 0.0125], ["C", 0.3315, 0.9978, 0.0142], ["C", 0.1727, 0.171, 0.0129], ["C", 0.3347, 0.5005, 0.0134], ["C", 0.5, 0.8309, 0.0119], ["C", 0.5026, 0.332, 0.0124], ["C", 0.6663, 0.6668, 0.0132], ["C", 0.8328, 0.0031, 0.0131], ["C", 0.6628, 0.1648, 0.0127], ["C", 0.8325, 0.5026, 0.0126], ["C", 0.9994, 0.8356, 0.0123], ["C", 0.0001, 0.3331, 0.0117], ["Si", 0.1672, 0.6666, 0.0514], ["Si", 0.3331, 0.9997, 0.0523], ["Si", 0.1685, 0.1681, 0.0517], ["Si", 0.3335, 0.5001, 0.0517], ["Si", 0.4996, 0.8323, 0.0514], ["Si", 0.5006, 0.3329, 0.0514], ["Si", 0.6663, 0.6662, 0.0517], ["Si", 0.833, 0.0008, 0.0518], ["Si", 0.6656, 0.1664, 0.0515], ["Si", 0.8327, 0.5005, 0.0514], ["Si", 0.9996, 0.8333, 0.0516], ["Si", 0.0001, 0.3332, 0.051], ["C", 0.1667, 0.5, 0.0645], ["C", 0.3333, 0.8333, 0.0645], ["C", 0.1667, 1.0, 0.0645], ["C", 0.3333, 0.3333, 0.0645], ["C", 0.5, 0.6667, 0.0645], ["C", 0.5, 0.1667, 0.0645], ["C", 0.6667, 0.5, 0.0645], ["C", 0.8333, 0.8333, 0.0645], ["C", 0.6667, 1.0, 0.0645], ["C", 0.8333, 0.3333, 0.0645], ["C", 0.0, 0.6667, 0.0645], ["C", 0.0, 0.1667, 0.0645], ["Si", 0.1667, 0.5, 0.1034], ["Si", 0.3333, 0.8333, 0.1034], ["Si", 0.1667, 1.0, 0.1034], ["Si", 0.3333, 0.3333, 0.1034], ["Si", 0.5, 0.6667, 0.1034], ["Si", 0.5, 0.1667, 0.1034], ["Si", 0.6667, 0.5, 0.1034], ["Si", 0.8333, 0.8333, 0.1034], ["Si", 0.6667, 1.0, 0.1034], ["Si", 0.8333, 0.3333, 0.1034], ["Si", 0.0, 0.6667, 0.1034], ["Si", 0.0, 0.1667, 0.1034], ["C", 0.1667, 0.6667, 0.1163], ["C", 0.3333, 0.0, 0.1163], ["C", 0.1667, 0.1667, 0.1163], ["C", 0.3333, 0.5, 0.1163], ["C", 0.5, 0.8333, 0.1163], ["C", 0.5, 0.3333, 0.1163], ["C", 0.6667, 0.6667, 0.1163], ["C", 0.8333, 0.0, 0.1163], ["C", 0.6667, 0.1667, 0.1163], ["C", 0.8333, 0.5, 0.1163], ["C", 0.0, 0.8333, 0.1163], ["C", 0.0, 0.3333, 0.1163], ["Si", 0.1667, 0.6667, 0.1551], ["Si", 0.3333, 0.0, 0.1551], ["Si", 0.1667, 0.1667, 0.1551], ["Si", 0.3333, 0.5, 0.1551], ["Si", 0.5, 0.8333, 0.1551], ["Si", 0.5, 0.3333, 0.1551], ["Si", 0.6667, 0.6667, 0.1551], ["Si", 0.8333, 0.0, 0.1551], ["Si", 0.6667, 0.1667, 0.1551], ["Si", 0.8333, 0.5, 0.1551], ["Si", 0.0, 0.8333, 0.1551], ["Si", 0.0, 0.3333, 0.1551], ["C", 1.0, 0.5, 0.1679], ["C", 0.1667, 0.8333, 0.1679], ["C", 0.0, 0.0, 0.1679], ["C", 0.1667, 0.3333, 0.1679], ["C", 0.3333, 0.6667, 0.1679], ["C", 0.3333, 0.1667, 0.1679], ["C", 0.5, 0.5, 0.1679], ["C", 0.6667, 0.8333, 0.1679], ["C", 0.5, 1.0, 0.1679], ["C", 0.6667, 0.3333, 0.1679], ["C", 0.8333, 0.6667, 0.1679], ["C", 0.8333, 0.1667, 0.1679], ["Si", 1.0, 0.5, 0.2067], ["Si", 0.1667, 0.8333, 0.2067], ["Si", 0.0, 0.0, 0.2067], ["Si", 0.1667, 0.3333, 0.2067], ["Si", 0.3333, 0.6667, 0.2067], ["Si", 0.3333, 0.1667, 0.2067], ["Si", 0.5, 0.5, 0.2067], ["Si", 0.6667, 0.8333, 0.2067], ["Si", 0.5, 1.0, 0.2067], ["Si", 0.6667, 0.3333, 0.2067], ["Si", 0.8333, 0.6667, 0.2067], ["Si", 0.8333, 0.1667, 0.2067], ["C", 0.1667, 0.6667, 0.2197], ["C", 0.3333, 0.0, 0.2197], ["C", 0.1667, 0.1667, 0.2197], ["C", 0.3333, 0.5, 0.2197], ["C", 0.5, 0.8333, 0.2197], ["C", 0.5, 0.3333, 0.2197], ["C", 0.6667, 0.6667, 0.2197], ["C", 0.8333, 0.0, 0.2197], ["C", 0.6667, 0.1667, 0.2197], ["C", 0.8333, 0.5, 0.2197], ["C", 0.0, 0.8333, 0.2197], ["C", 0.0, 0.3333, 0.2197], ["H", 0.1667, 0.6667, 0.2416], ["H", 0.3333, 0.0, 0.2416], ["H", 0.1667, 0.1667, 0.2416], ["H", 0.3333, 0.5, 0.2416], ["H", 0.5, 0.8333, 0.2416], ["H", 0.5, 0.3333, 0.2416], ["H", 0.6667, 0.6667, 0.2416], ["H", 0.8333, 0.0, 0.2416], ["H", 0.6667, 0.1667, 0.2416], ["H", 0.8333, 0.5, 0.2416], ["H", 0.0, 0.8333, 0.2416], ["H", 0.0, 0.3333, 0.2416], ["Si", 0.9936, 0.3228, 0.6079], ["Sr", 0.8728, 0.6306, 0.6786], ["Sr", 0.2107, 0.7303, 0.7756], ["O", 0.5338, 0.5873, 0.7345], ["Si", 0.5131, 0.6376, 0.9054], ["O", 0.4669, 0.7929, 0.6388], ["Sr", 0.5329, 0.6446, 0.7786], ["Si", 0.8203, 0.5686, 0.8226], ["Si", 0.5836, 0.9173, 0.6187], ["O", 0.9822, 0.3343, 0.7961], ["O", 0.0104, 0.04, 0.9693], ["O", 0.1874, 0.2983, 0.8174], ["O", 0.1417, 0.3282, 0.5962], ["O", 0.5076, 0.1894, 0.6822], ["O", 0.3004, 0.9734, 0.9207], ["O", 0.1357, 0.4788, 0.9256], ["Sr", 0.6852, 0.2563, 0.6462], ["O", 0.8107, 0.7005, 0.8056], ["O", 0.0536, 0.327, 0.88], ["O", 0.4605, 0.9738, 0.9671], ["O", 0.8672, 0.3388, 0.9209], ["O", 0.6562, 0.8485, 0.5972], ["O", 0.3087, 0.1432, 0.5959], ["O", 0.1703, 0.9803, 0.6407], ["Sr", 0.5097, 0.3458, 0.93], ["O", 0.635, 0.2951, 0.7314], ["Si", 0.9865, 0.8198, 0.8153], ["O", 0.494, 0.2795, 0.7795], ["Sr", 0.952, 0.1681, 0.8389], ["O", 0.4619, 0.0487, 0.7544], ["O", 0.4987, 0.7689, 0.8954], ["O", 0.4627, 0.5887, 0.6837], ["O", 0.1929, 0.3534, 0.9657], ["Sr", 0.2226, 0.747, 0.6357], ["Si", 0.5258, 0.2974, 0.707], ["O", 0.1769, 0.8512, 0.9666], ["Si", 0.2656, 0.4974, 0.9462], ["O", 0.8205, 0.4511, 0.8029], ["Sr", 0.2382, 0.0415, 0.6873], ["O", 0.4994, 0.4905, 0.967], ["O", 0.315, 0.6494, 0.5966], ["Si", 0.9341, 0.9002, 0.8705], ["O", 0.3468, 0.1879, 0.8849], ["Si", 0.1647, 0.9995, 0.609], ["O", 0.8651, 0.9988, 0.8769], ["O", 0.6859, 0.8368, 0.9671], ["O", 0.1433, 0.283, 0.7616], ["Si", 0.8139, 0.2943, 0.8019], ["O", 0.7001, 0.4957, 0.8465], ["O", 0.3466, 0.1405, 0.9664], ["Si", 0.2297, 0.0523, 0.9015], ["Si", 0.3272, 0.9865, 0.9538], ["Si", 0.5751, 0.2198, 0.7617], ["O", 0.89, 0.8923, 0.9285], ["Si", 0.7416, 0.2424, 0.9447], ["O", 0.663, 0.0161, 0.7257], ["Si", 0.0278, 0.3898, 0.6694], ["O", 0.54, 0.5468, 0.8799], ["O", 0.9955, 0.4707, 0.5963], ["O", 0.7536, 0.1948, 0.8283], ["O", 0.6917, 0.5033, 0.6407], ["O", 0.8276, 0.6866, 0.9653], ["Si", 0.1536, 0.3658, 0.79], ["O", 0.9879, 0.6845, 0.8326], ["Si", 0.5916, 0.6026, 0.7035], ["Si", 0.0076, 0.0587, 0.937], ["O", 0.5079, 0.987, 0.5974], ["Sr", 0.611, 0.8771, 0.682], ["O", 0.6479, 0.6676, 0.9248], ["Sr", 0.2688, 0.461, 0.7207], ["O", 0.8892, 0.4066, 0.679], ["O", 0.6066, 0.1459, 0.9256], ["O", 0.1783, 0.8837, 0.7325], ["Sr", 0.9742, 0.6167, 0.9283], ["O", 0.9934, 0.5124, 0.9671], ["O", 0.1468, 0.6163, 0.7297], ["O", 0.0517, 0.2978, 0.6931], ["O", 0.9665, 0.1741, 0.9259], ["O", 0.2672, 0.5378, 0.7878], ["O", 0.7254, 0.2269, 0.7733], ["O", 0.8038, 0.1676, 0.9662], ["O", 0.9661, 0.2968, 0.6398], ["Sr", 0.2451, 0.1132, 0.7626], ["O", 0.6857, 0.3326, 0.965], ["Sr", 0.297, 0.3583, 0.8618], ["O", 0.3259, 0.6421, 0.9651], ["Si", 0.6798, 0.5071, 0.6088], ["O", 0.1636, 0.8544, 0.595], ["O", 0.7418, 0.7464, 0.6955], ["Si", 0.5054, 0.9336, 0.7397], ["O", 0.9776, 0.9319, 0.8372], ["O", 0.5299, 0.5023, 0.5966], ["O", 0.1067, 0.8922, 0.793], ["O", 0.3737, 0.5016, 0.921], ["O", 0.6883, 0.0364, 0.6402], ["Si", 0.7594, 0.7701, 0.9475], ["Si", 0.7045, 0.5619, 0.8771], ["O", 0.6692, 0.3563, 0.5959], ["Sr", 0.383, 0.5371, 0.6361], ["O", 0.0875, 0.9295, 0.885], ["Si", 0.2059, 0.7712, 0.7144], ["O", 0.1742, 0.5288, 0.6591], ["O", 0.1481, 0.7727, 0.6836], ["O", 0.8516, 0.1863, 0.5942], ["O", 0.4702, 0.817, 0.7637], ["O", 0.1662, 0.1145, 0.9248], ["O", 0.7365, 0.4879, 0.902], ["O", 0.6229, 0.4669, 0.6973], ["O", 0.8222, 0.7315, 0.8749], ["Si", 0.0103, 0.3282, 0.9113], ["O", 0.0223, 0.9987, 0.5958], ["Sr", 0.8626, 0.2649, 0.7262], ["Sr", 0.6489, 0.0211, 0.8897], ["O", 0.3906, 0.8515, 0.7134], ["O", 0.366, 0.2537, 0.7183], ["O", 0.8189, 0.6478, 0.5949]]}, "definitions": "The barrier for holes is the channel's valence edge less the insulator's, and that for electrons is the insulator's conduction edge less the channel's. By our own rule, the glass's valence edge passes over one filled level for every 20 anions, which in oxides usually puts it 0.2 to 0.7 eV under the highest, and with nitrogen can put it further. Its conduction edge passes over up to as many empty levels that are spread over fewer than ten atoms.", "run_times": ["r²SCAN and HSE06 on the channel's crystal (8 atoms): 8 s on 16 vCPUs (Intel Xeon).", "melt, quench and vibrations of the glass with PET-MAD, 6 runs (112 atoms): 1,061 to 1,990 s each on 4 vCPUs (AMD EPYC, Intel Xeon).", "r²SCAN relaxation of the glass in the DFT code, 6 runs (112 atoms): 178 to 519 s each on 16 vCPUs (AMD EPYC, Intel Xeon).", "levels of the glass in the DFT code, once with HSE06 and twice with dielectric-dependent PBE0, 6 runs (112 atoms): 252 to 807 s each on 16 vCPUs (AMD EPYC).", "melt and quench of the insulator on the channel with PET-MAD, 10 runs (284 atoms): 754 to 1,979 s each on 16 vCPUs (AMD EPYC, Intel Xeon).", "r²SCAN relaxation of the stack in the DFT code, 10 runs (380 atoms): 244 to 595 s each on 16 vCPUs (AMD EPYC, Intel Xeon)."]}